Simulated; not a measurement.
{"material": "amorphous Ta₅₈Hf₂₆Zn₉Nb₇ oxide", "family": "optical oxide films and glasses", "design": {"base": "Ta", "second": "Hf", "second_percent": 26, "third": "Zn", "third_percent": 9, "fourth": "Nb", "fourth_percent": 7}, "nominal_atomic_percent": {"Hf": 8.04, "Nb": 2.16, "O": 69.09, "Ta": 17.93, "Zn": 2.78}, "method": "One cell of this glass, which learned potentials quenched from the melt and DFT then relaxed. One cell's values scatter about the glass's. Springs kept the hot anions from pairing. So fast a quench leaves more disorder than a real glass has, and the composition may really crystallise or unmix. VASP then calculated the cells in r²SCAN+rVV10 at one k-point, without spin. A cell counts as relaxed if no force is over 0.15 eV/Å. A learned potential proposes how the ions follow a strain or a field, and directions in which it slides are pinned. That can leave one cell's modulus a fifth too high. The moduli are Voigt's averages, an upper bound. Neighbours are counted within 1.32 times the cation's usual distance to its three nearest anions, and their means are over the cations. The mean bond length averages each kind of bond's median. The formation energy is from the elements' crystals and molecules, whose runs had their own cutoff and k-meshes, with no correction. The electrons' responses are plain r²SCAN's. The spectrum is of independent electrons on a finer mesh, with the empty bands raised by HSE06's shift. Tauc's line is fitted where α is 30,000 to 200,000 per cm, and no gap is given where it ends well below the cells' lowest transitions. The index is at 633 nm, from ε∞ in a finite field, with that spectrum's dispersion.", "check_against_measurements": {"summary": "Against measurements on dense films and bulk glasses of oxides and oxynitrides, this method's mean error, and its root-mean-square error in a change, were: density 1% low and 5% (45 cases); Young's modulus 18% low and 21% (29 cases); index 1% high and 3% (34 cases); dielectric constant κ 3% low and 37% (76 cases); Tauc gap 13% low and 23% (31 cases, and 1 with no value). Over amorphous materials of all sorts, they were 1% high and 2% for 50 bond lengths, and 1% high and 13% for 53 coordination numbers. No formation energy or thermal conductivity was compared.", "properties": {"density": {"bar": "met", "least_change_taken_as_resolved": "12%"}, "Young's modulus": {"bar": "missed, with an error in a change of 21% (23% among films), against a bar of 11% and 64% for predicting no change", "least_change_taken_as_resolved": "26%"}, "refractive index": {"bar": "missed, with an error in a change of 4.1% among films, against a bar of 3.5% and 19% for predicting no change", "least_change_taken_as_resolved": "7%"}, "dielectric constant κ": {"bar": "missed, with an error in a change of 37% (45% among films), against a bar of 15% and 90% for predicting no change", "least_change_taken_as_resolved": "57%"}, "Tauc gap": {"bar": "missed, with an error in a change of 23%, against a bar of 9% and 39% for predicting no change", "least_change_taken_as_resolved": "26%"}, "mean bond length": {"bar": "missed, with an error in a change of 2.7% among films, against a bar of 2% and 22% for predicting no change", "least_change_taken_as_resolved": "4%"}, "mean coordination number": {"bar": "missed, with an error in a change of 13% (15% among films), against a bar of 10% and 69% for predicting no change", "least_change_taken_as_resolved": "17%"}}}, "atoms_in_the_cell": {"Hf": 8, "Nb": 3, "O": 68, "Ta": 17, "Zn": 2}, "density_g_per_cm3": 7.552, "youngs_modulus_gpa": 90.681, "mean_coordination": 5.733, "mean_bond_length_angstrom": 1.998, "formation_energy_ev_per_atom": -3.107, "static_dielectric_constant": 18.273, "refractive_index": 2.092, "tauc_gap_ev": 4.601, "bulk_modulus_gpa": 72.83, "shear_modulus_gpa": 35.08, "electronic_dielectric_constant": 4.211, "hse06_gap_between_levels_at_gamma_ev": 4.479, "failures": [], "structure_from_the_learned_potential": {"cubic_cell_side_angstrom": 11.025, "positions_angstrom": {"Hf": [[4.488, 6.823, 10.952], [8.08, 3.439, 8.26], [9.033, 7.916, 9.671], [6.313, 7.716, 4.22], [8.111, 5.307, 3.085], [1.457, 1.827, 5.247], [8.168, 0.416, 10.282], [7.998, 0.138, 6.884]], "Nb": [[10.629, 6.009, 1.132], [0.523, 5.526, 4.297], [5.087, 10.181, 0.921]], "O": [[0.046, 4.771, 10.822], [6.857, 6.722, 2.654], [5.508, 8.429, 0.502], [1.241, 4.99, 2.287], [10.097, 6.109, 3.109], [10.784, 6.223, 5.821], [8.249, 9.247, 6.417], [0.715, 7.541, 1.189], [4.208, 2.177, 8.66], [9.351, 0.219, 2.209], [2.688, 2.697, 0.942], [7.283, 9.341, 3.675], [9.521, 7.204, 7.704], [4.395, 5.27, 6.999], [2.271, 8.109, 7.669], [5.451, 10.818, 2.642], [4.731, 5.672, 4.258], [2.763, 0.696, 6.188], [3.26, 9.774, 1.458], [6.092, 0.854, 6.696], [2.437, 9.315, 5.303], [5.932, 5.475, 10.832], [4.613, 7.015, 8.914], [10.189, 1.234, 10.641], [2.405, 5.533, 4.841], [3.313, 4.841, 9.961], [5.922, 7.562, 6.254], [7.062, 4.954, 7.547], [1.6, 2.434, 9.433], [8.075, 3.908, 4.514], [0.001, 2.565, 1.434], [0.112, 8.676, 6.36], [5.09, 2.886, 0.054], [7.226, 7.488, 8.9], [8.009, 0.542, 4.825], [9.44, 0.463, 8.308], [3.54, 6.451, 1.696], [8.269, 2.29, 6.606], [9.055, 9.695, 10.35], [6.841, 1.83, 3.172], [7.006, 10.613, 8.74], [1.489, 7.461, 3.727], [0.437, 3.648, 4.38], [10.005, 3.083, 8.983], [4.418, 8.265, 3.736], [4.885, 0.177, 10.386], [6.688, 4.185, 2.126], [2.804, 8.08, 10.495], [0.109, 7.933, 9.463], [0.372, 0.048, 5.06], [1.181, 1.351, 3.07], [0.779, 9.927, 2.502], [6.962, 2.045, 9.102], [1.231, 5.572, 8.047], [0.908, 10.636, 0.09], [8.209, 4.355, 10.141], [2.492, 3.384, 6.389], [1.229, 10.742, 8.26], [5.415, 3.113, 5.373], [8.095, 2.281, 0.44], [7.128, 10.773, 0.884], [8.092, 6.674, 4.923], [2.949, 3.034, 3.894], [9.214, 6.89, 0.327], [9.976, 8.629, 4.202], [0.34, 2.037, 7.028], [9.235, 4.485, 1.504], [4.241, 10.218, 7.893]], "Ta": [[0.153, 1.189, 8.716], [9.76, 3.268, 10.994], [5.362, 0.661, 8.456], [0.028, 0.547, 1.609], [0.53, 7.326, 7.768], [7.4, 0.008, 2.897], [2.588, 10.037, 7.047], [3.337, 6.816, 3.491], [3.38, 3.039, 10.183], [7.124, 2.405, 4.952], [9.287, 7.853, 5.798], [1.724, 3.159, 2.456], [0.71, 9.364, 4.405], [6.674, 3.833, 0.362], [6.079, 6.568, 7.776], [3.925, 4.279, 5.483], [1.751, 9.017, 0.628]], "Zn": [[1.199, 3.703, 7.83], [3.086, 6.067, 8.256]]}}, "structure_relaxed_by_dft": {"cubic_cell_side_angstrom": 10.968, "positions_angstrom": {"Hf": [[4.496, 6.746, 10.936], [8.13, 3.48, 8.163], [8.965, 7.978, 9.662], [6.2, 7.698, 4.188], [7.998, 5.253, 3.138], [1.394, 1.805, 5.259], [8.094, 0.474, 10.264], [8.089, 0.121, 6.835]], "Nb": [[10.559, 5.968, 1.209], [0.457, 5.404, 4.345], [4.924, 10.157, 0.864]], "O": [[0.094, 4.761, 10.825], [6.789, 6.69, 2.639], [5.431, 8.411, 0.514], [1.213, 4.948, 2.352], [9.986, 6.046, 3.131], [10.435, 5.92, 5.783], [8.326, 9.152, 6.474], [0.741, 7.48, 1.221], [4.238, 2.234, 8.53], [9.234, 0.269, 2.173], [2.727, 2.664, 0.96], [7.161, 9.325, 3.677], [9.665, 7.258, 7.829], [4.41, 5.245, 7.014], [2.421, 8.157, 7.615], [5.293, 10.711, 2.588], [4.64, 5.619, 4.288], [2.872, 0.771, 6.034], [3.07, 9.774, 1.075], [6.192, 0.928, 6.574], [2.477, 9.27, 5.148], [5.988, 5.462, 10.724], [4.626, 6.983, 8.902], [10.081, 1.304, 10.582], [2.316, 5.53, 4.912], [3.333, 4.79, 9.933], [5.806, 7.605, 6.22], [7.107, 5.002, 7.477], [1.633, 2.373, 9.441], [7.925, 3.862, 4.555], [10.966, 2.571, 1.447], [0.243, 8.399, 6.247], [5.121, 2.852, 0.045], [7.222, 7.541, 8.815], [8.03, 0.535, 4.768], [9.498, 0.375, 8.304], [3.543, 6.222, 1.677], [8.35, 2.262, 6.581], [8.996, 9.71, 10.453], [6.623, 1.784, 3.238], [7.045, 10.607, 8.654], [1.403, 7.377, 3.717], [0.363, 3.53, 4.356], [10.086, 3.136, 8.893], [4.321, 8.174, 3.579], [4.869, 0.234, 10.215], [6.59, 4.146, 2.153], [2.74, 7.8, 10.39], [0.25, 8.285, 9.607], [0.404, 10.94, 5.064], [1.176, 1.294, 3.038], [0.69, 9.846, 2.386], [6.99, 2.09, 9.016], [1.194, 5.671, 8.093], [0.838, 10.717, 10.901], [8.234, 4.328, 10.058], [2.335, 3.441, 6.455], [1.386, 10.625, 8.153], [5.316, 3.084, 5.438], [8.052, 2.295, 0.475], [6.995, 10.79, 0.868], [7.963, 6.653, 4.936], [2.904, 3.028, 3.948], [9.225, 6.882, 0.298], [9.884, 8.562, 4.224], [0.394, 1.896, 7.065], [9.123, 4.48, 1.489], [4.392, 10.192, 7.669]], "Ta": [[0.265, 1.052, 8.768], [9.744, 3.291, 10.919], [5.403, 0.717, 8.361], [10.955, 0.546, 1.563], [0.692, 7.487, 7.92], [7.285, 0.029, 2.856], [2.723, 10.044, 6.852], [3.254, 6.697, 3.438], [3.415, 2.984, 10.117], [7.018, 2.315, 5.022], [9.285, 7.7, 5.813], [1.727, 3.098, 2.453], [0.709, 9.255, 4.285], [6.681, 3.817, 0.38], [6.049, 6.579, 7.721], [3.831, 4.235, 5.53], [1.54, 8.886, 0.282]], "Zn": [[0.967, 3.74, 7.895], [3.103, 5.968, 8.274]]}}, "run_times": ["melt and quench on the learned potential PET-MAD-S 1.6 (with VASP's single points, to correct its pressure), 6 runs (98 to 100 atoms): 7,587 to 12,648 s each on 4 vCPUs (AMD EPYC).", "r²SCAN+rVV10 relaxation in VASP, 6 runs (98 to 100 atoms): 897 to 3,237 s each on 16 vCPUs (AMD EPYC, Intel Xeon).", "r²SCAN response to a field in VASP, 4 runs (98 to 100 atoms): 2,519 to 3,746 s each on 16 vCPUs (AMD EPYC).", "r²SCAN+rVV10 force constants in VASP, 4 runs (98 to 100 atoms): 1,036 to 2,189 s each on 16 vCPUs (AMD EPYC, Intel Xeon).", "r²SCAN+rVV10 elastic constants in VASP, 6 runs (98 to 100 atoms): 2,197 to 3,502 s each on 16 vCPUs (AMD EPYC).", "HSE06 levels in VASP, 4 runs (98 to 100 atoms): 301 to 469 s each on 16 vCPUs (AMD EPYC, Intel Xeon).", "r²SCAN optical spectrum in VASP, 4 runs (98 to 100 atoms): 1,071 to 1,547 s each on 16 vCPUs (AMD EPYC, Intel Xeon)."]}